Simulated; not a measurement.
{"formula": "CaInF3", "space_group": "R3m", "property": "band gap", "method": {"name": "HSE06, without phonons or spin–orbit coupling, but for the values that name the coupling", "program": "dft", "known_error": "In our tests on 31 oxides and halides of Zn, Cd, Ga, In, Ge, Sn or Sb, HSE06's gap was nearly always narrower than the measured one, by 0.55 eV on average."}, "notes": ["Coordinates of k are in the reciprocal axes of the conventional cell."], "values": {"band_gap_eV": 3.95, "gap_type": "indirect", "valence_top_at": "zone-boundary point k = (0.5, 0.5, 0)", "conduction_bottom_at": "zone-boundary point k = (0.5, 0, 0.5)", "least_direct_gap_eV": 4.38, "least_direct_gap_at": "zone-boundary point k = (0.5, 0, 0.5)", "band_gap_with_spin_orbit_eV": 3.93}, "structure": {"cell": {"a": 6.429, "c": 7.362}, "sites": [["Ca", "3a", 0, 0, 0], ["In", "3a", 0, 0, 0.4591], ["F", "9b", 0.188, 0.812, 0.8898]], "relaxed_in": "r²SCAN", "starting_structure": "a calculated one from the Alexandria database"}, "ground_state": {"method": "r²SCAN", "program": "dft", "energy_above_hull_meV_per_atom": 104, "band_gap_eV": 3.43, "magnetic_order": "none"}, "notes_on_the_results": {"notes": ["The gap with spin–orbit coupling is HSE06's, less the 0.02 eV that the coupling takes from the gap in r²SCAN on this structure."]}, "run_times": {"this_property": ["HSE06 single point with band energies (5 atoms, 54 k-points, bands at 3 k-points): 9 s on 16 vCPUs (AMD EPYC).", "r²SCAN+SOC single point with band energies (5 atoms, 108 k-points, with a search for the band edges over many further k-points): 7 s on 16 vCPUs (AMD EPYC).", "Together these used 4.3 vCPU-minutes.", "Of these, the runs added for a study of the band edges with spin–orbit coupling (methods run: r²SCAN+SOC) used 1.9 vCPU-minutes.", "A calculation may also rest on runs that weren't added for it."]}}